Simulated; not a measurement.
{"material": "amorphous SiO₂/largely crystalline HfO₂ with an oxide layer of 75% B and 25% Pm", "family": "dipole layers between amorphous silica and largely crystalline hafnia", "design": {"dopant": "B", "codopant": "Pm", "share": 25}, "added_cations_1e14_per_cm2": {"B": 5.44, "Pm": 1.81}, "method": "Learned potentials made this structure. NEP89 quenched the two films, and PET-MAD relaxed them, and then, with every mass set to 25 u, melted the middle of the stack at 5000 K, held it at 3200 K for 4.5 ps, cooled it to 1400 K in 9 ps and then to 100 K, and relaxed it. r²SCAN in our DFT code at 500 eV (PAW, Γ point, dipole correction) then relaxed it for up to 12 steps, towards 0.12 eV/Å. Atoms tagged 0 stayed where the potentials put them, and those tagged 2 moved as one body. The undoped stacks' and crystalline oxides' values were calculated beforehand in our DFT code, with the same PAW files. A threshold shift is the vacuum step of a blank, which is the same stack with a layer of HfO₂, less this stack's. The learned potential is poor for open 4f shells, so it melted La in place of Pm, and only the DFT relaxation tells the two apart. There Pm is trivalent, with its 4f electrons held in the core, so their levels are left out of the gap.", "check_against_measurements": "This method missed its check: for six elements, differences between mean shifts were 0.32 V off, where 0.25 was allowed and predicting no change gives 0.44. That supports a large change's direction, and not its size. The other quantities are unchecked. No measured shift was compared for B. No measured shift was compared for Pm.", "limits": "There is no silicon channel, gate metal or fixed charge, and the layer was put at the interface by hand. The potentials have no explicit long-range electrostatics. PET-MAD's energies favour large dipoles more than r²SCAN's do, so it probably exaggerates differences between layers. The slab's free faces can set its gap. The melt's height is fixed by an assumed volume for each oxide, which the added thickness mostly repeats.", "note": "This is one small glass. Its step scatters from glass to glass by 0.6 to 1.2 V, depending on the layer, so only the mean of many is a prediction. A state's shares are as our DFT code divides it among the atoms, and another division would give other shares.", "caution": "Some of these results are doubtful; see the notes after them.", "zero_of_the_shifts": "The blank only adds HfO₂ to HfO₂, which should shift nothing, yet its vacuum step lies 0.26 ± 0.05 V from that of the stack with no layer, for an unknown cause. So the zero of these shifts is unsure by about that much, and those from the blank were mostly more negative than the measured ones.", "threshold_shift_of_all_cells_V": {"mean": -0.311, "standard_error": 0.077, "cells": 128, "mean_from_the_stack_with_no_layer": -0.047}, "r2SCAN": {"vacuum_step_hafnia_less_silica_eV": -1.383, "slab_gap_eV": 4.046, "highest_filled_state_shares": {"O": 0.93, "Si": 0.0, "Hf": 0.04, "B": 0.01, "Pm": 0.01}, "lowest_empty_state_shares": {"O": 0.4, "Si": 0.0, "Hf": 0.59, "B": 0.0, "Pm": 0.01}, "threshold_shift_V": 0.088, "largest_force_left_eV_per_angstrom": 1.193, "dopants": {"B": {"effective_coordination_number": 3.03, "oxygen_bond_angstrom": 1.381, "share_of_its_oxygens_on_Si": 0.35, "share_of_its_oxygens_on_Hf": 0.59}, "Pm": {"effective_coordination_number": 5.57, "oxygen_bond_angstrom": 2.427, "share_of_its_oxygens_on_Si": 0.21, "share_of_its_oxygens_on_Hf": 0.79}}, "Si_O_Si_bridges": 43, "oxygens_on_one_Si": 10, "O_O_bonds": 0}, "structure_from_the_learned_potentials": {"cell_angstrom": [10.5, 10.5, 29.0], "elements": "O O Si O O O O Si O O O Si O O O Si O Si Si O O O O O O O Si O Si Si O O O Si O O Si O Si O Si O O O O Si O O Si O Si O O O O Si O O Si O O Si Si O O Si Si O Si Si O O O O Hf O O O O O O O O O Hf Hf O Hf Hf O O Hf O Hf O O O Hf O Hf Hf O O O O O O Hf Hf O O O Hf Hf O O Hf O Hf O O Hf O O O Hf O O O O Hf Hf O Hf O O O Hf O O O O Hf Hf B B B O O O O O O O B O Pm O O B Pm O B O", "tags": "10001001100001100100101100100110101011111001100111110011100001001111001122121112221222121112211211212121222122111212121122221221111222112111212111111111111111111111", "positions_angstrom": [[4.082, 8.765, 10.451], [10.329, 9.98, 5.569], [3.38, 1.358, 6.272], [6.757, 5.049, 8.466], [0.7, 9.113, 10.04], [6.169, 8.656, 5.768], [4.841, 9.188, 7.951], [5.078, 6.756, 13.863], [6.162, 4.328, 11.067], [3.032, 5.545, 5.343], [8.821, 7.913, 5.645], [7.364, 7.682, 6.312], [7.902, 3.769, 6.497], [8.797, 9.762, 9.2], [2.778, 2.339, 10.394], [0.332, 0.782, 6.387], [10.494, 8.426, 7.677], [3.979, 2.129, 9.333], [10.331, 9.633, 8.766], [9.469, 2.91, 8.493], [9.474, 4.507, 10.641], [4.723, 3.605, 9.093], [4.726, 6.186, 9.859], [4.856, 0.794, 9.809], [10.488, 4.592, 6.788], [1.016, 7.548, 5.378], [9.35, 2.946, 10.121], [3.54, 8.05, 6.006], [9.413, 3.357, 6.932], [3.95, 7.198, 10.89], [10.258, 2.298, 15.812], [0.295, 0.471, 7.99], [0.135, 2.14, 10.666], [10.304, 8.426, 6.047], [5.153, 0.376, 14.773], [1.853, 0.997, 5.951], [4.764, 9.397, 15.419], [10.487, 6.716, 11.24], [1.149, 8.13, 11.259], [5.401, 9.123, 16.856], [1.534, 2.533, 11.462], [9.912, 2.078, 6.065], [6.963, 6.157, 6.008], [7.973, 2.45, 10.856], [1.052, 4.936, 9.312], [3.625, 4.202, 6.11], [1.872, 6.428, 7.509], [4.166, 5.898, 14.881], [7.767, 8.524, 9.339], [2.322, 7.052, 10.857], [5.608, 4.826, 9.631], [1.632, 1.686, 12.788], [3.558, 1.579, 7.879], [3.666, 2.724, 5.42], [6.078, 2.166, 12.805], [5.017, 9.695, 9.501], [6.527, 6.056, 13.77], [4.324, 0.111, 5.805], [2.386, 6.914, 6.025], [5.187, 4.408, 6.477], [7.48, 7.823, 7.911], [0.48, 5.11, 10.791], [4.714, 9.126, 6.349], [2.556, 3.998, 7.333], [5.196, 8.294, 14.341], [6.205, 1.606, 14.358], [6.996, 3.22, 11.932], [1.198, 8.867, 12.628], [6.7, 4.818, 6.854], [1.29, 4.928, 7.745], [7.782, 4.171, 12.984], [6.488, 9.226, 9.972], [6.439, 5.782, 23.592], [1.189, 8.536, 21.832], [9.588, 8.372, 16.332], [1.18, 5.808, 21.64], [9.554, 9.609, 14.918], [8.513, 6.391, 12.555], [0.985, 4.759, 14.877], [4.693, 8.538, 21.82], [4.691, 0.562, 21.635], [6.439, 0.532, 23.588], [0.254, 7.224, 19.078], [2.936, 5.783, 23.586], [9.941, 9.656, 22.129], [8.187, 1.819, 23.224], [3.074, 9.332, 15.592], [8.188, 7.068, 23.222], [1.094, 1.888, 19.76], [2.546, 1.728, 16.046], [1.252, 0.409, 18.584], [4.689, 1.82, 23.218], [4.687, 3.286, 21.829], [8.379, 2.713, 16.051], [6.539, 4.597, 20.006], [9.938, 8.22, 23.657], [2.938, 2.274, 20.344], [4.774, 1.811, 19.86], [6.436, 8.223, 23.644], [4.809, 5.365, 19.176], [4.688, 7.072, 23.213], [7.761, 1.403, 14.665], [6.436, 2.973, 23.653], [8.086, 1.78, 17.823], [1.184, 3.283, 21.829], [9.936, 5.778, 23.592], [8.195, 8.532, 21.831], [8.267, 0.301, 19.321], [9.934, 4.402, 22.122], [9.935, 2.971, 23.649], [6.788, 1.884, 19.974], [9.82, 4.557, 19.991], [8.137, 3.317, 19.424], [2.935, 4.404, 22.122], [8.124, 4.397, 17.73], [2.942, 8.222, 23.643], [1.248, 9.035, 19.157], [9.942, 0.53, 23.601], [1.369, 3.39, 16.29], [9.556, 1.886, 19.902], [2.936, 2.972, 23.649], [2.942, 9.655, 22.118], [8.194, 0.557, 21.644], [4.69, 5.808, 21.636], [9.878, 9.602, 20.069], [1.187, 1.819, 23.221], [2.943, 0.531, 23.586], [8.573, 9.244, 17.946], [5.601, 7.251, 19.222], [3.07, 9.378, 20.033], [4.297, 2.26, 16.776], [6.439, 4.404, 22.123], [8.185, 3.279, 21.829], [1.186, 7.07, 23.221], [8.419, 4.725, 15.515], [5.818, 2.697, 15.536], [8.186, 5.807, 21.64], [0.988, 5.35, 19.13], [4.717, 5.775, 17.214], [4.53, 0.7, 18.233], [1.184, 0.561, 21.64], [1.167, 3.336, 18.358], [6.445, 9.655, 22.118], [4.795, 9.037, 18.763], [7.604, 5.526, 13.149], [4.122, 5.277, 16.116], [8.296, 5.348, 16.708], [4.726, 3.321, 18.465], [3.421, 4.084, 16.216], [2.896, 5.176, 19.783], [1.39, 4.187, 11.734], [8.354, 6.681, 17.029], [4.451, 6.829, 12.371], [2.961, 8.356, 17.82], [2.375, 8.862, 16.704], [0.082, 6.938, 15.369], [0.98, 0.106, 14.315], [1.01, 9.023, 16.853], [0.928, 5.444, 17.074], [9.009, 6.831, 11.412], [8.12, 7.35, 19.403], [8.359, 7.432, 10.396], [0.643, 5.778, 15.697], [6.551, 9.658, 19.876]]}, "structure_after_r2SCAN": {"cell_angstrom": [10.5, 10.5, 29.0], "elements": "O O Si O O O O Si O O O Si O O O Si O Si Si O O O O O O O Si O Si Si O O O Si O O Si O Si O Si O O O O Si O O Si O Si O O O O Si O O Si O O Si Si O O Si Si O Si Si O O O O Hf O O O O O O O O O Hf Hf O Hf Hf O O Hf O Hf O O O Hf O Hf Hf O O O O O O Hf Hf O O O Hf Hf O O Hf O Hf O O Hf O O O Hf O O O O Hf Hf O Hf O O O Hf O O O O Hf Hf B B B O O O O O O O B O Pm O O B Pm O B O", "tags": "10001001100001100100101100100110101011111001100111110011100001001111001122121112221222121112211211212121222122111212121122221221111222112111212111111111111111111111", "positions_angstrom": [[3.953, 8.817, 10.313], [10.329, 9.98, 5.569], [3.38, 1.358, 6.272], [6.757, 5.049, 8.466], [0.74, 9.124, 10.011], [6.169, 8.656, 5.768], [4.841, 9.188, 7.951], [5.253, 6.888, 13.566], [6.179, 4.545, 11.012], [3.032, 5.545, 5.343], [8.821, 7.913, 5.645], [7.364, 7.682, 6.312], [7.902, 3.769, 6.497], [8.802, 9.72, 9.238], [2.75, 2.374, 10.304], [0.332, 0.782, 6.387], [10.494, 8.426, 7.677], [3.991, 2.138, 9.316], [10.331, 9.633, 8.766], [9.469, 2.91, 8.493], [9.487, 4.561, 10.638], [4.723, 3.605, 9.093], [4.615, 6.222, 9.609], [4.88, 0.818, 9.794], [10.488, 4.592, 6.788], [1.016, 7.548, 5.378], [9.362, 3.009, 10.101], [3.54, 8.05, 6.006], [9.413, 3.357, 6.932], [3.931, 7.237, 10.698], [10.45, 2.575, 15.235], [0.295, 0.471, 7.99], [0.126, 2.202, 10.702], [10.304, 8.426, 6.047], [5.293, 0.538, 14.448], [1.853, 0.997, 5.951], [5.033, 9.505, 14.985], [10.49, 6.774, 11.236], [1.184, 8.145, 11.225], [5.701, 9.257, 16.406], [1.563, 2.63, 11.396], [9.912, 2.078, 6.065], [6.963, 6.157, 6.008], [7.921, 2.549, 10.684], [1.024, 4.962, 9.295], [3.625, 4.202, 6.11], [1.872, 6.428, 7.509], [4.086, 6.322, 14.531], [7.751, 8.496, 9.365], [2.314, 7.008, 10.845], [5.56, 4.888, 9.564], [1.795, 1.842, 12.734], [3.558, 1.579, 7.879], [3.666, 2.724, 5.42], [6.019, 2.256, 12.48], [5.015, 9.722, 9.48], [6.527, 5.952, 13.765], [4.324, 0.111, 5.805], [2.386, 6.914, 6.025], [5.187, 4.408, 6.477], [7.48, 7.823, 7.911], [0.484, 5.186, 10.778], [4.714, 9.126, 6.349], [2.556, 3.998, 7.333], [5.555, 8.452, 13.899], [6.371, 1.683, 13.954], [6.994, 3.36, 11.759], [1.376, 8.949, 12.542], [6.7, 4.818, 6.854], [1.29, 4.928, 7.745], [7.845, 4.077, 12.931], [6.451, 9.183, 9.987], [6.756, 6.117, 22.984], [1.506, 8.871, 21.224], [9.827, 8.587, 15.903], [1.498, 6.143, 21.032], [9.8, 9.905, 14.601], [8.587, 6.362, 12.632], [1.159, 4.999, 14.324], [5.01, 8.873, 21.212], [5.009, 0.898, 21.027], [6.756, 0.867, 22.98], [0.476, 7.5, 18.487], [3.254, 6.118, 22.978], [10.259, 9.991, 21.521], [8.504, 2.154, 22.617], [3.359, 9.409, 15.134], [8.505, 7.403, 22.614], [1.413, 2.134, 19.153], [2.757, 1.934, 15.562], [1.567, 0.655, 17.969], [5.006, 2.156, 22.61], [5.005, 3.621, 21.221], [8.56, 2.892, 15.413], [6.914, 4.942, 19.373], [10.256, 8.556, 23.049], [3.248, 2.544, 19.737], [5.091, 2.077, 19.264], [6.754, 8.558, 23.036], [5.114, 5.626, 18.617], [5.006, 7.408, 22.605], [7.93, 1.438, 14.163], [6.754, 3.308, 23.045], [8.371, 1.998, 17.196], [1.502, 3.618, 21.221], [10.253, 6.114, 22.984], [8.512, 8.868, 21.224], [8.556, 0.582, 18.732], [10.251, 4.738, 21.514], [10.253, 3.306, 23.042], [7.108, 2.217, 19.373], [10.088, 4.899, 19.358], [8.458, 3.603, 18.786], [3.252, 4.739, 21.514], [8.421, 4.569, 16.98], [3.259, 8.557, 23.035], [1.524, 9.302, 18.615], [10.259, 0.865, 22.993], [1.602, 3.617, 15.707], [9.867, 2.2, 19.27], [3.253, 3.307, 23.041], [3.259, 9.99, 21.51], [8.512, 0.892, 21.036], [5.007, 6.143, 21.028], [10.22, 9.966, 19.483], [1.504, 2.154, 22.613], [3.26, 0.866, 22.978], [8.8, 9.433, 17.497], [5.97, 7.502, 18.694], [3.358, 9.695, 19.458], [4.527, 2.476, 16.25], [6.756, 4.739, 21.515], [8.502, 3.614, 21.221], [1.503, 7.405, 22.613], [8.515, 5.119, 14.847], [6.13, 2.842, 15.112], [8.503, 6.142, 21.032], [1.296, 5.646, 18.527], [4.941, 6.009, 16.699], [4.827, 0.942, 17.672], [1.501, 0.896, 21.032], [1.436, 3.619, 17.773], [6.762, 9.99, 21.51], [5.087, 9.269, 18.284], [7.817, 5.438, 13.458], [4.244, 5.548, 15.644], [8.456, 5.644, 16.109], [5.03, 3.591, 17.903], [3.669, 4.295, 15.658], [3.195, 5.438, 19.23], [1.437, 4.267, 11.673], [8.503, 6.916, 16.548], [4.698, 6.918, 12.064], [3.243, 8.452, 17.37], [2.672, 8.938, 16.246], [0.244, 7.154, 14.874], [1.325, 0.192, 14.101], [1.311, 9.175, 16.349], [1.337, 5.745, 16.495], [8.976, 6.827, 11.472], [8.358, 7.558, 18.885], [8.304, 7.4, 10.444], [0.907, 6.036, 15.148], [6.811, 9.987, 19.322]]}, "notes_on_the_results": {"known_limit": "Where our DFT code holds a lanthanide's 4f shell in the core, it uses pslibrary's PAW files with an added f projector. That projector was set by agreement with VASP, so a repeat in VASP isn't wholly independent. "}, "run_times": ["melt and quench of 2 cells with the learned potential PET-MAD, 64 runs (164 atoms): 3,337 to 7,454 s each on 4 vCPUs (AMD EPYC).", "r²SCAN relaxation in our DFT code, 128 runs (164 atoms): 127 to 736 s each on 16 vCPUs (AMD EPYC, Intel Xeon).", "HSE06 single point in our DFT code, 4 runs (164 atoms): 388 to 731 s each on 16 vCPUs (AMD EPYC, Intel Xeon)."]}